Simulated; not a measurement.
{"series": "W in place of Si at the dislocations of 3C-SiC", "what_changes": "the dislocation", "about": "These values are gathered from the members' own records, and the series may have further members that aren't given here. A pair of members is compared in the methods that have both. The methods disagree on it if two put it in opposite orders, each by more than any stated margin, and it's otherwise too close to tell if one is within that margin. Signs are counted likewise. A percentage is null where the mean size is within the margin. Agreement between methods doesn't show that they're right.", "quantities": [{"quantity": "the binding energy at the best place found, with the Fermi level at mid-gap unless a note says otherwise, in eV (positive for attraction)", "methods_and_checks": ["Plane-wave PAW DFT, on periodic arrays of dislocations 1 to 4 nm apart. r²SCAN relaxed the structures, and the other methods are single points. This kind of calculation missed its small check against measurements. In Si, r²SCAN binds neutral O 44% and neutral B 90% more strongly than measured, and neutral Au 53% more weakly, though measurements average over sites. A weaker check of sites, mostly against images of nitride alloys, passed with 9 of 10: in eight cases in GaN, AlN and diamond (four from one experiment) r²SCAN puts the solute on the observed side of the core, as its size alone would, and in GaN it picks the dislocation that gathers more Al, but not the one that gathers more Mg. Binding energies in other hosts, and the charge levels, are unchecked."], "members": [{"member": "90° Shockley partial (C core; double period)", "note": "Its charge is 0 at the core and +1 in the perfect crystal.", "r²SCAN": 1.79, "HSE06": 1.48, "dielectric-dependent r²SCAN hybrid": 1.65}, {"member": "90° Shockley partial (Si core; double period)", "note": "Its charge is +1 at the core and +1 in the perfect crystal.", "r²SCAN": 1.07, "HSE06": 1.01, "dielectric-dependent r²SCAN hybrid": 1.06}, {"member": "30° Shockley partial (C core)", "note": "Its charge is +1 at the core and +1 in the perfect crystal.", "r²SCAN": 1.48, "HSE06": 1.17, "dielectric-dependent r²SCAN hybrid": 1.45}, {"member": "30° Shockley partial (Si core)", "note": "Its charge is +1 at the core and +1 in the perfect crystal.", "r²SCAN": 0.83, "HSE06": 0.81, "dielectric-dependent r²SCAN hybrid": 0.84}, {"member": "Lomer edge dislocation (C core)", "note": "Its charge is +1 at the core and +1 in the perfect crystal. Its record lists doubts.", "r²SCAN": 1.13, "HSE06": 1.14, "dielectric-dependent r²SCAN hybrid": 1.15}, {"member": "Lomer edge dislocation (Si core)", "note": "Its charge is +2 at the core and +1 in the perfect crystal. Its record lists doubts."}, {"member": "perfect screw dislocation (glide set)", "note": "Its charge is +1 at the core and +1 in the perfect crystal.", "r²SCAN": 1.39, "HSE06": 1.35}]}]}